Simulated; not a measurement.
{"material": "amorphous B₀.₆Sc₀.₄O₁.₅ on GaN", "family": "amorphous insulators on GaN and silicon carbide", "design": {"channel": "GaN", "host": "B", "guest": "Sc", "share": 0.4, "nitrogen": 0}, "what": "one periodic stack of amorphous B₀.₆Sc₀.₄O₁.₅ and GaN(0001), with two interfaces", "formula": "Ga120Sc20B30H18N120O84", "method": "Quenched from the melt with the learned potential PET-MAD, and partly relaxed in r²SCAN with the channel's inner planes held. The barriers use this stack's line-up, HSE06 edges for the channel, and dielectric-dependent PBE0 edges for the vibrating glass. The channel is two mirrored halves, whose backs are capped with hydrogen and face each other across a gap.", "check_against_measurements": {"summary": "Barriers for holes were compared with 18 photoemission values from three groups, mostly of simple oxides on GaN. A change of insulator within one group's values was 0.63 eV off, against 1.03 eV for predicting no change, but among the metal oxides alone it was hardly better than predicting no change. Barriers for electrons failed the same check (1.6 eV off, no better than no change), and oxynitrides, the interface's own dipole and the other properties are unchecked.", "properties": {"barrier for holes": {"bar": "missed, with an error in a change of 0.63 eV, where 0.5 was allowed and predicting no change gives 1.03", "least_change_taken_as_resolved": "0.65 eV"}}, "failed": {"barrier for electrons": "an error in a change of 1.63 eV, against a bar of 0.50 and 1.60 for predicting no change"}}, "known_limit": "Against 12 measured cases on GaN and SiC, ten of this method's conduction edges were within about 0.8 eV, as often high as low. MgO's was about 3 eV too low, and that of an oxide of Al and Ti 1.5 eV too high. So a change in the barrier for electrons between insulators was no better than predicting none.", "caveats": ["By our own rule, a cell is partly crystallised if its cations' strongest Bragg peak is over half a perfect crystal's. Glassy ones have 0.15 to 0.4 of it, and some lie between.", "The hybrid's gaps of these glasses can miss those of real films by about 2 eV either way. Silica's is 9.9 eV against a measured 8.9 (Afanas'ev and Stesmans, 2000), and MgO's barriers on GaN are 2.3 eV for holes and 0.1 for electrons, against a measured 1.2 and 2.8 (Supardan and colleagues, 2019)."], "quench_ps": 13.8, "partly_crystallised": false, "strongest_bragg_peak_of_the_cations": 0.21, "barriers_ev": {"electrons": 3.643, "holes": 0.96}, "r2scan_gap_at_one_k_point_ev": 1.781, "largest_force_left_ev_angstrom": 0.301, "structure_from_learned_potential": {"lattice_angstrom": [[9.567, 5.524, 0.0], [-9.567, 5.524, 0.0], [0.0, 0.0, 46.875]], "sites_fractional": [["Ga", 0.0112, 0.5024, 0.5969], ["Ga", 0.1744, 0.8331, 0.6008], ["Ga", 0.9971, 0.9961, 0.5989], ["Ga", 0.1609, 0.3269, 0.5975], ["Ga", 0.3371, 0.6671, 0.5988], ["Ga", 0.3346, 0.1663, 0.5972], ["Ga", 0.4942, 0.4888, 0.5977], ["Ga", 0.6644, 0.8309, 0.5967], ["Ga", 0.5055, 0.0023, 0.5965], ["Ga", 0.6705, 0.3332, 0.5999], ["Ga", 0.832, 0.664, 0.5978], ["Ga", 0.8299, 0.1632, 0.5958], ["N", 0.1738, 0.6714, 0.5842], ["N", 0.3356, 0.0001, 0.5853], ["N", 0.165, 0.1623, 0.5851], ["N", 0.3305, 0.4956, 0.5855], ["N", 0.4996, 0.834, 0.5835], ["N", 0.503, 0.3295, 0.5839], ["N", 0.6625, 0.6598, 0.5851], ["N", 0.8327, 0.9964, 0.5841], ["N", 0.6674, 0.1695, 0.5835], ["N", 0.8402, 0.5006, 0.5858], ["N", 0.0037, 0.8312, 0.5866], ["N", 0.9965, 0.3294, 0.5835], ["Ga", 0.1681, 0.6681, 0.543], ["Ga", 0.3332, 0.9995, 0.5433], ["Ga", 0.1663, 0.166, 0.5431], ["Ga", 0.333, 0.4998, 0.5433], ["Ga", 0.4995, 0.8333, 0.5425], ["Ga", 0.5009, 0.3327, 0.5428], ["Ga", 0.6659, 0.6654, 0.5431], ["Ga", 0.8335, 0.9995, 0.5427], ["Ga", 0.6665, 0.1677, 0.5425], ["Ga", 0.834, 0.4995, 0.5435], ["Ga", 0.0013, 0.8332, 0.5439], ["Ga", 0.9995, 0.333, 0.5424], ["N", 0.0, 0.5, 0.5295], ["N", 0.1667, 0.8333, 0.5295], ["N", 0.0, 0.0, 0.5295], ["N", 0.1667, 0.3333, 0.5295], ["N", 0.3333, 0.6667, 0.5295], ["N", 0.3333, 0.1667, 0.5295], ["N", 0.5, 0.5, 0.5295], ["N", 0.6667, 0.8333, 0.5295], ["N", 0.5, 0.0, 0.5295], ["N", 0.6667, 0.3333, 0.5295], ["N", 0.8333, 0.6667, 0.5295], ["N", 0.8333, 0.1667, 0.5295], ["Ga", 0.0, 0.5, 0.4878], ["Ga", 0.1667, 0.8333, 0.4878], ["Ga", 0.0, 0.0, 0.4878], ["Ga", 0.1667, 0.3333, 0.4878], ["Ga", 0.3333, 0.6667, 0.4878], ["Ga", 0.3333, 0.1667, 0.4878], ["Ga", 0.5, 0.5, 0.4878], ["Ga", 0.6667, 0.8333, 0.4878], ["Ga", 0.5, 0.0, 0.4878], ["Ga", 0.6667, 0.3333, 0.4878], ["Ga", 0.8333, 0.6667, 0.4878], ["Ga", 0.8333, 0.1667, 0.4878], ["N", 0.1667, 0.6667, 0.4741], ["N", 0.3333, 1.0, 0.4741], ["N", 0.1667, 0.1667, 0.4741], ["N", 0.3333, 0.5, 0.4741], ["N", 0.5, 0.8333, 0.4741], ["N", 0.5, 0.3333, 0.4741], ["N", 0.6667, 0.6667, 0.4741], ["N", 0.8333, 1.0, 0.4741], ["N", 0.6667, 0.1667, 0.4741], ["N", 0.8333, 0.5, 0.4741], ["N", 0.0, 0.8333, 0.4741], ["N", 1.0, 0.3333, 0.4741], ["Ga", 0.1667, 0.6667, 0.4323], ["Ga", 0.3333, 1.0, 0.4323], ["Ga", 0.1667, 0.1667, 0.4323], ["Ga", 0.3333, 0.5, 0.4323], ["Ga", 0.5, 0.8333, 0.4323], ["Ga", 0.5, 0.3333, 0.4323], ["Ga", 0.6667, 0.6667, 0.4323], ["Ga", 0.8333, 1.0, 0.4323], ["Ga", 0.6667, 0.1667, 0.4323], ["Ga", 0.8333, 0.5, 0.4323], ["Ga", 0.0, 0.8333, 0.4323], ["Ga", 1.0, 0.3333, 0.4323], ["N", 0.0, 0.5, 0.4187], ["N", 0.1667, 0.8333, 0.4187], ["N", 0.0, 0.0, 0.4187], ["N", 0.1667, 0.3333, 0.4187], ["N", 0.3333, 0.6667, 0.4187], ["N", 0.3333, 0.1667, 0.4187], ["N", 0.5, 0.5, 0.4187], ["N", 0.6667, 0.8333, 0.4187], ["N", 0.5, 0.0, 0.4187], ["N", 0.6667, 0.3333, 0.4187], ["N", 0.8333, 0.6667, 0.4187], ["N", 0.8333, 0.1667, 0.4187], ["Ga", 0.0, 0.5, 0.3769], ["Ga", 0.1667, 0.8333, 0.3769], ["Ga", 0.0, 0.0, 0.3769], ["Ga", 0.1667, 0.3333, 0.3769], ["Ga", 0.3333, 0.6667, 0.3769], ["Ga", 0.3333, 0.1667, 0.3769], ["Ga", 0.5, 0.5, 0.3769], ["Ga", 0.6667, 0.8333, 0.3769], ["Ga", 0.5, 0.0, 0.3769], ["Ga", 0.6667, 0.3333, 0.3769], ["Ga", 0.8333, 0.6667, 0.3769], ["Ga", 0.8333, 0.1667, 0.3769], ["N", 0.1667, 0.6667, 0.3633], ["N", 0.3333, 1.0, 0.3633], ["N", 0.1667, 0.1667, 0.3633], ["N", 0.3333, 0.5, 0.3633], ["N", 0.5, 0.8333, 0.3633], ["N", 0.5, 0.3333, 0.3633], ["N", 0.6667, 0.6667, 0.3633], ["N", 0.8333, 1.0, 0.3633], ["N", 0.6667, 0.1667, 0.3633], ["N", 0.8333, 0.5, 0.3633], ["N", 0.0, 0.8333, 0.3633], ["N", 1.0, 0.3333, 0.3633], ["H", 0.3333, 1.0, 0.3415], ["H", 0.1667, 0.1667, 0.3415], ["H", 0.3333, 0.5, 0.3415], ["H", 0.5, 0.8333, 0.3415], ["H", 0.6667, 0.6667, 0.3415], ["H", 0.6667, 0.1667, 0.3415], ["H", 0.8333, 0.5, 0.3415], ["H", 0.0, 0.8333, 0.3415], ["H", 1.0, 0.3333, 0.3415], ["Ga", 0.9969, 0.4982, 0.0013], ["Ga", 0.1663, 0.8276, 0.9995], ["Ga", 0.001, 0.0011, 0.9998], ["Ga", 0.1629, 0.3262, 0.0023], ["Ga", 0.3273, 0.6654, 0.9986], ["Ga", 0.3359, 0.1648, 0.0011], ["Ga", 0.5039, 0.4984, 0.001], ["Ga", 0.6681, 0.8308, 0.9981], ["Ga", 0.4954, 0.0034, 0.9969], ["Ga", 0.6704, 0.3384, 0.0001], ["Ga", 0.8269, 0.6607, 0.9994], ["Ga", 0.8329, 0.1671, 0.0079], ["N", 0.1642, 0.6629, 0.015], ["N", 0.3299, 0.9957, 0.0138], ["N", 0.1684, 0.1632, 0.0143], ["N", 0.3325, 0.4984, 0.0117], ["N", 0.4992, 0.8352, 0.0103], ["N", 0.5006, 0.3307, 0.0148], ["N", 0.6654, 0.6661, 0.0146], ["N", 0.8346, 0.0005, 0.0141], ["N", 0.6648, 0.1669, 0.0129], ["N", 0.8343, 0.5018, 0.0152], ["N", 0.9974, 0.8313, 0.0114], ["N", 0.0003, 0.3326, 0.0157], ["Ga", 0.1667, 0.6665, 0.0557], ["Ga", 0.3328, 0.999, 0.0552], ["Ga", 0.1672, 0.1657, 0.0558], ["Ga", 0.3342, 0.5009, 0.0548], ["Ga", 0.5001, 0.8339, 0.0538], ["Ga", 0.5002, 0.3332, 0.0558], ["Ga", 0.667, 0.6667, 0.0555], ["Ga", 0.8334, 0.998, 0.0561], ["Ga", 0.6641, 0.1667, 0.0557], ["Ga", 0.8335, 0.5006, 0.0559], ["Ga", 0.9997, 0.8323, 0.0544], ["Ga", 0.0013, 0.335, 0.057], ["N", 0.0, 0.5, 0.0691], ["N", 0.1667, 0.8333, 0.0691], ["N", 0.0, 0.0, 0.0691], ["N", 0.1667, 0.3333, 0.0691], ["N", 0.3333, 0.6667, 0.0691], ["N", 0.3333, 0.1667, 0.0691], ["N", 0.5, 0.5, 0.0691], ["N", 0.6667, 0.8333, 0.0691], ["N", 0.5, 0.0, 0.0691], ["N", 0.6667, 0.3333, 0.0691], ["N", 0.8333, 0.6667, 0.0691], ["N", 0.8333, 0.1667, 0.0691], ["Ga", 0.0, 0.5, 0.1108], ["Ga", 0.1667, 0.8333, 0.1108], ["Ga", 0.0, 0.0, 0.1108], ["Ga", 0.1667, 0.3333, 0.1108], ["Ga", 0.3333, 0.6667, 0.1108], ["Ga", 0.3333, 0.1667, 0.1108], ["Ga", 0.5, 0.5, 0.1108], ["Ga", 0.6667, 0.8333, 0.1108], ["Ga", 0.5, 0.0, 0.1108], ["Ga", 0.6667, 0.3333, 0.1108], ["Ga", 0.8333, 0.6667, 0.1108], ["Ga", 0.8333, 0.1667, 0.1108], ["N", 0.1667, 0.6667, 0.1245], ["N", 0.3333, 1.0, 0.1245], ["N", 0.1667, 0.1667, 0.1245], ["N", 0.3333, 0.5, 0.1245], ["N", 0.5, 0.8333, 0.1245], ["N", 0.5, 0.3333, 0.1245], ["N", 0.6667, 0.6667, 0.1245], ["N", 0.8333, 1.0, 0.1245], ["N", 0.6667, 0.1667, 0.1245], ["N", 0.8333, 0.5, 0.1245], ["N", 0.0, 0.8333, 0.1245], ["N", 1.0, 0.3333, 0.1245], ["Ga", 0.1667, 0.6667, 0.1662], ["Ga", 0.3333, 1.0, 0.1662], ["Ga", 0.1667, 0.1667, 0.1662], ["Ga", 0.3333, 0.5, 0.1662], ["Ga", 0.5, 0.8333, 0.1662], ["Ga", 0.5, 0.3333, 0.1662], ["Ga", 0.6667, 0.6667, 0.1662], ["Ga", 0.8333, 1.0, 0.1662], ["Ga", 0.6667, 0.1667, 0.1662], ["Ga", 0.8333, 0.5, 0.1662], ["Ga", 0.0, 0.8333, 0.1662], ["Ga", 1.0, 0.3333, 0.1662], ["N", 0.0, 0.5, 0.1799], ["N", 0.1667, 0.8333, 0.1799], ["N", 0.0, 0.0, 0.1799], ["N", 0.1667, 0.3333, 0.1799], ["N", 0.3333, 0.6667, 0.1799], ["N", 0.3333, 0.1667, 0.1799], ["N", 0.5, 0.5, 0.1799], ["N", 0.6667, 0.8333, 0.1799], ["N", 0.5, 0.0, 0.1799], ["N", 0.6667, 0.3333, 0.1799], ["N", 0.8333, 0.6667, 0.1799], ["N", 0.8333, 0.1667, 0.1799], ["Ga", 0.0, 0.5, 0.2216], ["Ga", 0.1667, 0.8333, 0.2216], ["Ga", 0.0, 0.0, 0.2216], ["Ga", 0.1667, 0.3333, 0.2216], ["Ga", 0.3333, 0.6667, 0.2216], ["Ga", 0.3333, 0.1667, 0.2216], ["Ga", 0.5, 0.5, 0.2216], ["Ga", 0.6667, 0.8333, 0.2216], ["Ga", 0.5, 0.0, 0.2216], ["Ga", 0.6667, 0.3333, 0.2216], ["Ga", 0.8333, 0.6667, 0.2216], ["Ga", 0.8333, 0.1667, 0.2216], ["N", 0.1667, 0.6667, 0.2353], ["N", 0.3333, 1.0, 0.2353], ["N", 0.1667, 0.1667, 0.2353], ["N", 0.3333, 0.5, 0.2353], ["N", 0.5, 0.8333, 0.2353], ["N", 0.5, 0.3333, 0.2353], ["N", 0.6667, 0.6667, 0.2353], ["N", 0.8333, 1.0, 0.2353], ["N", 0.6667, 0.1667, 0.2353], ["N", 0.8333, 0.5, 0.2353], ["N", 0.0, 0.8333, 0.2353], ["N", 1.0, 0.3333, 0.2353], ["H", 0.3333, 1.0, 0.257], ["H", 0.1667, 0.1667, 0.257], ["H", 0.3333, 0.5, 0.257], ["H", 0.5, 0.8333, 0.257], ["H", 0.6667, 0.6667, 0.257], ["H", 0.6667, 0.1667, 0.257], ["H", 0.8333, 0.5, 0.257], ["H", 0.0, 0.8333, 0.257], ["H", 1.0, 0.3333, 0.257], ["O", 0.6452, 0.9137, 0.8704], ["O", 0.686, 0.3778, 0.9622], ["O", 0.9117, 0.5939, 0.7469], ["O", 0.7453, 0.6125, 0.8068], ["O", 0.1113, 0.3006, 0.6359], ["O", 0.6784, 0.351, 0.6385], ["O", 0.6333, 0.1245, 0.7346], ["B", 0.084, 0.399, 0.6466], ["B", 0.9033, 0.209, 0.9107], ["O", 0.21, 0.0827, 0.7363], ["B", 0.6664, 0.4916, 0.9517], ["O", 0.2797, 0.4125, 0.9195], ["B", 0.0381, 0.1573, 0.9491], ["O", 0.1855, 0.8594, 0.7246], ["O", 0.6382, 0.8223, 0.635], ["O", 0.54, 0.0313, 0.6369], ["B", 0.777, 0.9444, 0.7683], ["O", 0.849, 0.4385, 0.7866], ["O", 0.9828, 0.8312, 0.67], ["Sc", 0.5713, 0.328, 0.8834], ["B", 0.746, 0.9626, 0.8897], ["B", 0.5549, 0.1769, 0.7219], ["B", 0.5085, 0.5379, 0.7604], ["B", 0.899, 0.4743, 0.7589], ["O", 0.9667, 0.993, 0.6374], ["Sc", 0.9776, 0.6922, 0.7086], ["O", 0.9312, 0.7173, 0.9126], ["Sc", 0.1766, 0.3778, 0.7849], ["O", 0.7911, 0.1107, 0.8957], ["O", 0.5493, 0.2887, 0.7298], ["O", 0.4464, 0.3113, 0.6782], ["O", 0.0261, 0.3765, 0.6728], ["O", 0.9264, 0.2065, 0.7125], ["O", 0.4941, 0.5301, 0.7098], ["B", 0.3666, 0.0141, 0.8643], ["Sc", 0.8501, 0.8298, 0.9356], ["B", 0.1306, 0.8502, 0.8534], ["Sc", 0.3716, 0.9993, 0.6623], ["B", 0.1676, 0.7803, 0.8024], ["O", 0.1063, 0.5167, 0.6319], ["O", 0.8054, 0.8976, 0.9026], ["O", 0.493, 0.0544, 0.9596], ["Sc", 0.6517, 0.4718, 0.6625], ["O", 0.2729, 0.6446, 0.9601], ["O", 0.2479, 0.4332, 0.8698], ["B", 0.6344, 0.5723, 0.7189], ["B", 0.4467, 0.1341, 0.947], ["O", 0.6346, 0.4797, 0.8515], ["B", 0.3886, 0.6608, 0.7528], ["O", 0.9929, 0.166, 0.9226], ["O", 0.8007, 0.6262, 0.9597], ["O", 0.4714, 0.4327, 0.6367], ["O", 0.4111, 0.7816, 0.7395], ["B", 0.1915, 0.6998, 0.9484], ["Sc", 0.3852, 0.7929, 0.8317], ["B", 0.9807, 0.9536, 0.6638], ["O", 0.9001, 0.541, 0.883], ["O", 0.6459, 0.5806, 0.7483], ["O", 0.5382, 0.4902, 0.9626], ["O", 0.3562, 0.609, 0.8351], ["Sc", 0.8904, 0.5177, 0.9305], ["O", 0.3568, 0.1749, 0.9616], ["O", 0.1174, 0.6179, 0.7092], ["O", 0.4043, 0.4066, 0.7622], ["Sc", 0.5369, 0.942, 0.7097], ["O", 0.7733, 0.1555, 0.826], ["B", 0.2895, 0.47, 0.8409], ["O", 0.2996, 0.5489, 0.6898], ["O", 0.4752, 0.1917, 0.9205], ["O", 0.4038, 0.9146, 0.8659], ["Sc", 0.8323, 0.1863, 0.7507], ["O", 0.384, 0.6822, 0.6376], ["B", 0.5177, 0.737, 0.6486], ["O", 0.4742, 0.1475, 0.8614], ["O", 0.2504, 0.5513, 0.7534], ["Sc", 0.1061, 0.4157, 0.7146], ["Sc", 0.2108, 0.6683, 0.6684], ["B", 0.6918, 0.0455, 0.8097], ["O", 0.7206, 0.8354, 0.9622], ["O", 0.3388, 0.171, 0.6375], ["O", 0.176, 0.7938, 0.832], ["O", 0.5368, 0.6991, 0.6758], ["O", 0.9363, 0.3436, 0.9144], ["O", 0.9437, 0.3997, 0.7441], ["B", 0.9384, 0.4418, 0.8085], ["Sc", 0.3661, 0.2893, 0.7241], ["O", 0.1105, 0.2822, 0.9641], ["Sc", 0.6376, 0.0861, 0.8591], ["O", 0.7946, 0.1444, 0.6349], ["O", 0.794, 0.9788, 0.7399], ["O", 0.909, 0.4695, 0.8356], ["O", 0.9975, 0.7736, 0.863], ["B", 0.9448, 0.6844, 0.8857], ["O", 0.2159, 0.8382, 0.6393], ["O", 0.0696, 0.776, 0.785], ["O", 0.8139, 0.8632, 0.782], ["O", 0.7419, 0.3114, 0.8703], ["O", 0.6508, 0.4715, 0.921], ["O", 0.5597, 0.9555, 0.8187], ["O", 0.9928, 0.0362, 0.6861], ["O", 0.2767, 0.7703, 0.7914], ["O", 0.979, 0.463, 0.9636], ["B", 0.8504, 0.4347, 0.8616], ["O", 0.2256, 0.9769, 0.864], ["O", 0.9887, 0.8727, 0.7356], ["O", 0.0107, 0.0297, 0.9596], ["O", 0.2585, 0.3714, 0.8211], ["O", 0.732, 0.028, 0.7825], ["O", 0.0251, 0.2086, 0.7654], ["O", 0.7371, 0.5911, 0.7008], ["B", 0.1337, 0.9419, 0.7337], ["Sc", 0.4209, 0.3456, 0.9322], ["Sc", 0.9146, 0.1573, 0.6722], ["B", 0.3084, 0.4006, 0.8908], ["B", 0.9232, 0.7027, 0.656], ["Sc", 0.0259, 0.1004, 0.7303], ["O", 0.3758, 0.8434, 0.6817], ["O", 0.6863, 0.0377, 0.6765], ["B", 0.4082, 0.3001, 0.6507], ["Sc", 0.8687, 0.7269, 0.7736], ["O", 0.4731, 0.0866, 0.6998], ["O", 0.496, 0.6546, 0.7656], ["Sc", 0.1255, 0.4501, 0.9352], ["O", 0.8111, 0.6593, 0.6378], ["O", 0.1719, 0.7989, 0.9611], ["O", 0.1925, 0.2941, 0.7167], ["O", 0.4009, 0.3528, 0.8884], ["B", 0.6892, 0.5444, 0.8289], ["B", 0.6687, 0.0668, 0.6491], ["O", 0.1221, 0.6292, 0.9241], ["B", 0.435, 0.5891, 0.6913], ["O", 0.9641, 0.6171, 0.667], ["O", 0.0564, 0.4437, 0.8022], ["Sc", 0.2005, 0.718, 0.7491]]}, "structure_after_r2scan": {"lattice_angstrom": [[9.567, 5.524, 0.0], [-9.567, 5.524, 0.0], [0.0, 0.0, 46.875]], "sites_fractional": [["Ga", 0.0124, 0.5064, 0.598], ["Ga", 0.1772, 0.8374, 0.6021], ["Ga", 0.0003, 0.0005, 0.5987], ["Ga", 0.1644, 0.3328, 0.5982], ["Ga", 0.3405, 0.6715, 0.5986], ["Ga", 0.3376, 0.1714, 0.5984], ["Ga", 0.4981, 0.4936, 0.5981], ["Ga", 0.6664, 0.8349, 0.5972], ["Ga", 0.5067, 0.0068, 0.597], ["Ga", 0.6723, 0.3374, 0.6003], ["Ga", 0.8324, 0.6691, 0.5974], ["Ga", 0.8317, 0.1664, 0.5967], ["N", 0.1758, 0.6747, 0.5848], ["N", 0.3369, 0.0042, 0.5858], ["N", 0.1683, 0.1676, 0.5854], ["N", 0.3335, 0.5001, 0.5855], ["N", 0.5019, 0.8389, 0.5836], ["N", 0.5048, 0.3331, 0.584], ["N", 0.6631, 0.6644, 0.5846], ["N", 0.8347, 0.0001, 0.5843], ["N", 0.6698, 0.1731, 0.5837], ["N", 0.8419, 0.5052, 0.586], ["N", 0.0065, 0.8349, 0.5867], ["N", 0.9985, 0.3335, 0.5842], ["Ga", 0.1683, 0.6688, 0.5435], ["Ga", 0.3333, 0.0001, 0.5438], ["Ga", 0.167, 0.1669, 0.5435], ["Ga", 0.3334, 0.5002, 0.5435], ["Ga", 0.4999, 0.8341, 0.5427], ["Ga", 0.501, 0.333, 0.5431], ["Ga", 0.6657, 0.666, 0.5431], ["Ga", 0.8335, 0.9999, 0.543], ["Ga", 0.6668, 0.1681, 0.5428], ["Ga", 0.8342, 0.5, 0.5438], ["Ga", 0.002, 0.8338, 0.5441], ["Ga", 0.9996, 0.3334, 0.5429], ["N", 0.0, 0.5, 0.5295], ["N", 0.1667, 0.8333, 0.5295], ["N", 0.0, 0.0, 0.5295], ["N", 0.1667, 0.3333, 0.5295], ["N", 0.3333, 0.6667, 0.5295], ["N", 0.3333, 0.1667, 0.5295], ["N", 0.5, 0.5, 0.5295], ["N", 0.6667, 0.8333, 0.5295], ["N", 0.5, 0.0, 0.5295], ["N", 0.6667, 0.3333, 0.5295], ["N", 0.8333, 0.6667, 0.5295], ["N", 0.8333, 0.1667, 0.5295], ["Ga", 0.0, 0.5, 0.4878], ["Ga", 0.1667, 0.8333, 0.4878], ["Ga", 0.0, 0.0, 0.4878], ["Ga", 0.1667, 0.3333, 0.4878], ["Ga", 0.3333, 0.6667, 0.4878], ["Ga", 0.3333, 0.1667, 0.4878], ["Ga", 0.5, 0.5, 0.4878], ["Ga", 0.6667, 0.8333, 0.4878], ["Ga", 0.5, 0.0, 0.4878], ["Ga", 0.6667, 0.3333, 0.4878], ["Ga", 0.8333, 0.6667, 0.4878], ["Ga", 0.8333, 0.1667, 0.4878], ["N", 0.1667, 0.6667, 0.4741], ["N", 0.3333, 1.0, 0.4741], ["N", 0.1667, 0.1667, 0.4741], ["N", 0.3333, 0.5, 0.4741], ["N", 0.5, 0.8333, 0.4741], ["N", 0.5, 0.3333, 0.4741], ["N", 0.6667, 0.6667, 0.4741], ["N", 0.8333, 1.0, 0.4741], ["N", 0.6667, 0.1667, 0.4741], ["N", 0.8333, 0.5, 0.4741], ["N", 0.0, 0.8333, 0.4741], ["N", 1.0, 0.3333, 0.4741], ["Ga", 0.1667, 0.6667, 0.4323], ["Ga", 0.3333, 1.0, 0.4323], ["Ga", 0.1667, 0.1667, 0.4323], ["Ga", 0.3333, 0.5, 0.4323], ["Ga", 0.5, 0.8333, 0.4323], ["Ga", 0.5, 0.3333, 0.4323], ["Ga", 0.6667, 0.6667, 0.4323], ["Ga", 0.8333, 1.0, 0.4323], ["Ga", 0.6667, 0.1667, 0.4323], ["Ga", 0.8333, 0.5, 0.4323], ["Ga", 0.0, 0.8333, 0.4323], ["Ga", 1.0, 0.3333, 0.4323], ["N", 0.0, 0.5, 0.4187], ["N", 0.1667, 0.8333, 0.4187], ["N", 0.0, 0.0, 0.4187], ["N", 0.1667, 0.3333, 0.4187], ["N", 0.3333, 0.6667, 0.4187], ["N", 0.3333, 0.1667, 0.4187], ["N", 0.5, 0.5, 0.4187], ["N", 0.6667, 0.8333, 0.4187], ["N", 0.5, 0.0, 0.4187], ["N", 0.6667, 0.3333, 0.4187], ["N", 0.8333, 0.6667, 0.4187], ["N", 0.8333, 0.1667, 0.4187], ["Ga", 0.0, 0.5, 0.3769], ["Ga", 0.1667, 0.8333, 0.3769], ["Ga", 0.0, 0.0, 0.3769], ["Ga", 0.1667, 0.3333, 0.3769], ["Ga", 0.3333, 0.6667, 0.3769], ["Ga", 0.3333, 0.1667, 0.3769], ["Ga", 0.5, 0.5, 0.3769], ["Ga", 0.6667, 0.8333, 0.3769], ["Ga", 0.5, 0.0, 0.3769], ["Ga", 0.6667, 0.3333, 0.3769], ["Ga", 0.8333, 0.6667, 0.3769], ["Ga", 0.8333, 0.1667, 0.3769], ["N", 0.1667, 0.6667, 0.3633], ["N", 0.3333, 1.0, 0.3633], ["N", 0.1667, 0.1667, 0.3633], ["N", 0.3333, 0.5, 0.3633], ["N", 0.5, 0.8333, 0.3633], ["N", 0.5, 0.3333, 0.3633], ["N", 0.6667, 0.6667, 0.3633], ["N", 0.8333, 1.0, 0.3633], ["N", 0.6667, 0.1667, 0.3633], ["N", 0.8333, 0.5, 0.3633], ["N", 0.0, 0.8333, 0.3633], ["N", 1.0, 0.3333, 0.3633], ["H", 0.3333, 1.0, 0.3415], ["H", 0.1667, 0.1667, 0.3415], ["H", 0.3333, 0.5, 0.3415], ["H", 0.5, 0.8333, 0.3415], ["H", 0.6667, 0.6667, 0.3415], ["H", 0.6667, 0.1667, 0.3415], ["H", 0.8333, 0.5, 0.3415], ["H", 0.0, 0.8333, 0.3415], ["H", 1.0, 0.3333, 0.3415], ["Ga", 0.9952, 0.4982, 0.0006], ["Ga", 0.1658, 0.8282, 0.9998], ["Ga", 0.0011, 0.999, 0.0011], ["Ga", 0.1588, 0.3241, 0.0008], ["Ga", 0.3261, 0.6659, 0.9983], ["Ga", 0.3347, 0.1657, 0.0012], ["Ga", 0.5021, 0.4992, 0.001], ["Ga", 0.6674, 0.8328, 0.9971], ["Ga", 0.4949, 0.0051, 0.9969], ["Ga", 0.6693, 0.34, 0.0001], ["Ga", 0.8269, 0.6628, 0.9997], ["Ga", 0.832, 0.1667, 0.0069], ["N", 0.163, 0.6624, 0.0149], ["N", 0.3292, 0.9968, 0.0139], ["N", 0.1678, 0.1651, 0.0144], ["N", 0.3292, 0.497, 0.0112], ["N", 0.498, 0.836, 0.0103], ["N", 0.4996, 0.3319, 0.015], ["N", 0.6644, 0.6682, 0.0143], ["N", 0.8339, 0.0004, 0.0141], ["N", 0.6649, 0.1682, 0.0129], ["N", 0.8339, 0.5028, 0.0152], ["N", 0.9975, 0.8303, 0.0124], ["N", 0.9994, 0.3329, 0.015], ["Ga", 0.1663, 0.6663, 0.0555], ["Ga", 0.3327, 0.9992, 0.0552], ["Ga", 0.1674, 0.1666, 0.0558], ["Ga", 0.3331, 0.5003, 0.0545], ["Ga", 0.4998, 0.834, 0.0535], ["Ga", 0.5001, 0.3333, 0.0557], ["Ga", 0.6669, 0.6672, 0.0553], ["Ga", 0.833, 0.9981, 0.0559], ["Ga", 0.6642, 0.1669, 0.0555], ["Ga", 0.8337, 0.5009, 0.0558], ["Ga", 0.9997, 0.8319, 0.0548], ["Ga", 0.0013, 0.3351, 0.0565], ["N", 0.0, 0.5, 0.0691], ["N", 0.1667, 0.8333, 0.0691], ["N", 0.0, 0.0, 0.0691], ["N", 0.1667, 0.3333, 0.0691], ["N", 0.3333, 0.6667, 0.0691], ["N", 0.3333, 0.1667, 0.0691], ["N", 0.5, 0.5, 0.0691], ["N", 0.6667, 0.8333, 0.0691], ["N", 0.5, 0.0, 0.0691], ["N", 0.6667, 0.3333, 0.0691], ["N", 0.8333, 0.6667, 0.0691], ["N", 0.8333, 0.1667, 0.0691], ["Ga", 0.0, 0.5, 0.1108], ["Ga", 0.1667, 0.8333, 0.1108], ["Ga", 0.0, 0.0, 0.1108], ["Ga", 0.1667, 0.3333, 0.1108], ["Ga", 0.3333, 0.6667, 0.1108], ["Ga", 0.3333, 0.1667, 0.1108], ["Ga", 0.5, 0.5, 0.1108], ["Ga", 0.6667, 0.8333, 0.1108], ["Ga", 0.5, 0.0, 0.1108], ["Ga", 0.6667, 0.3333, 0.1108], ["Ga", 0.8333, 0.6667, 0.1108], ["Ga", 0.8333, 0.1667, 0.1108], ["N", 0.1667, 0.6667, 0.1245], ["N", 0.3333, 1.0, 0.1245], ["N", 0.1667, 0.1667, 0.1245], ["N", 0.3333, 0.5, 0.1245], ["N", 0.5, 0.8333, 0.1245], ["N", 0.5, 0.3333, 0.1245], ["N", 0.6667, 0.6667, 0.1245], ["N", 0.8333, 1.0, 0.1245], ["N", 0.6667, 0.1667, 0.1245], ["N", 0.8333, 0.5, 0.1245], ["N", 0.0, 0.8333, 0.1245], ["N", 1.0, 0.3333, 0.1245], ["Ga", 0.1667, 0.6667, 0.1662], ["Ga", 0.3333, 1.0, 0.1662], ["Ga", 0.1667, 0.1667, 0.1662], ["Ga", 0.3333, 0.5, 0.1662], ["Ga", 0.5, 0.8333, 0.1662], ["Ga", 0.5, 0.3333, 0.1662], ["Ga", 0.6667, 0.6667, 0.1662], ["Ga", 0.8333, 1.0, 0.1662], ["Ga", 0.6667, 0.1667, 0.1662], ["Ga", 0.8333, 0.5, 0.1662], ["Ga", 0.0, 0.8333, 0.1662], ["Ga", 1.0, 0.3333, 0.1662], ["N", 0.0, 0.5, 0.1799], ["N", 0.1667, 0.8333, 0.1799], ["N", 0.0, 0.0, 0.1799], ["N", 0.1667, 0.3333, 0.1799], ["N", 0.3333, 0.6667, 0.1799], ["N", 0.3333, 0.1667, 0.1799], ["N", 0.5, 0.5, 0.1799], ["N", 0.6667, 0.8333, 0.1799], ["N", 0.5, 0.0, 0.1799], ["N", 0.6667, 0.3333, 0.1799], ["N", 0.8333, 0.6667, 0.1799], ["N", 0.8333, 0.1667, 0.1799], ["Ga", 0.0, 0.5, 0.2216], ["Ga", 0.1667, 0.8333, 0.2216], ["Ga", 0.0, 0.0, 0.2216], ["Ga", 0.1667, 0.3333, 0.2216], ["Ga", 0.3333, 0.6667, 0.2216], ["Ga", 0.3333, 0.1667, 0.2216], ["Ga", 0.5, 0.5, 0.2216], ["Ga", 0.6667, 0.8333, 0.2216], ["Ga", 0.5, 0.0, 0.2216], ["Ga", 0.6667, 0.3333, 0.2216], ["Ga", 0.8333, 0.6667, 0.2216], ["Ga", 0.8333, 0.1667, 0.2216], ["N", 0.1667, 0.6667, 0.2353], ["N", 0.3333, 1.0, 0.2353], ["N", 0.1667, 0.1667, 0.2353], ["N", 0.3333, 0.5, 0.2353], ["N", 0.5, 0.8333, 0.2353], ["N", 0.5, 0.3333, 0.2353], ["N", 0.6667, 0.6667, 0.2353], ["N", 0.8333, 1.0, 0.2353], ["N", 0.6667, 0.1667, 0.2353], ["N", 0.8333, 0.5, 0.2353], ["N", 0.0, 0.8333, 0.2353], ["N", 1.0, 0.3333, 0.2353], ["H", 0.3333, 1.0, 0.257], ["H", 0.1667, 0.1667, 0.257], ["H", 0.3333, 0.5, 0.257], ["H", 0.5, 0.8333, 0.257], ["H", 0.6667, 0.6667, 0.257], ["H", 0.6667, 0.1667, 0.257], ["H", 0.8333, 0.5, 0.257], ["H", 0.0, 0.8333, 0.257], ["H", 1.0, 0.3333, 0.257], ["O", 0.672, 0.936, 0.8568], ["O", 0.6845, 0.3858, 0.9627], ["O", 0.9362, 0.6378, 0.7498], ["O", 0.6932, 0.6189, 0.808], ["O", 0.1265, 0.3236, 0.6366], ["O", 0.6803, 0.358, 0.6387], ["O", 0.6519, 0.162, 0.7357], ["B", 0.0828, 0.4081, 0.6479], ["B", 0.9006, 0.1841, 0.9089], ["O", 0.2213, 0.1024, 0.7352], ["B", 0.6629, 0.4978, 0.9522], ["O", 0.2766, 0.4145, 0.9191], ["B", 0.0264, 0.1396, 0.9502], ["O", 0.1824, 0.8743, 0.7227], ["O", 0.6395, 0.8343, 0.6353], ["O", 0.5395, 0.0415, 0.637], ["B", 0.7295, 0.9336, 0.7609], ["O", 0.871, 0.4928, 0.7899], ["O", 0.9789, 0.8412, 0.6699], ["Sc", 0.5791, 0.3399, 0.8846], ["B", 0.7445, 0.9574, 0.8806], ["B", 0.5644, 0.2035, 0.7235], ["B", 0.4963, 0.5441, 0.7634], ["B", 0.9163, 0.5154, 0.7619], ["O", 0.9789, 0.0081, 0.637], ["Sc", 0.9668, 0.7115, 0.7089], ["O", 0.9344, 0.7381, 0.9139], ["Sc", 0.1804, 0.3884, 0.7871], ["O", 0.7968, 0.1042, 0.8901], ["O", 0.5559, 0.3151, 0.7309], ["O", 0.4548, 0.331, 0.6791], ["O", 0.0212, 0.375, 0.674], ["O", 0.922, 0.2153, 0.717], ["O", 0.4866, 0.5432, 0.7127], ["B", 0.38, 0.0201, 0.8668], ["Sc", 0.8405, 0.8521, 0.9322], ["B", 0.142, 0.8706, 0.8572], ["Sc", 0.3809, 0.0143, 0.6655], ["B", 0.1247, 0.805, 0.8042], ["O", 0.0939, 0.5253, 0.6346], ["O", 0.7698, 0.8716, 0.8964], ["O", 0.4935, 0.0615, 0.9601], ["Sc", 0.6681, 0.4857, 0.664], ["O", 0.2719, 0.6462, 0.9601], ["O", 0.2781, 0.4749, 0.8703], ["B", 0.6258, 0.5846, 0.722], ["B", 0.4464, 0.1407, 0.9475], ["O", 0.6512, 0.5014, 0.8555], ["B", 0.382, 0.671, 0.7545], ["O", 0.9515, 0.1098, 0.9252], ["O", 0.7967, 0.635, 0.9603], ["O", 0.4832, 0.4471, 0.6369], ["O", 0.4047, 0.7934, 0.742], ["B", 0.1913, 0.7025, 0.9485], ["Sc", 0.3574, 0.8, 0.8257], ["B", 0.9834, 0.9685, 0.6637], ["O", 0.9036, 0.5549, 0.8858], ["O", 0.6318, 0.5819, 0.7514], ["O", 0.5331, 0.4938, 0.9625], ["O", 0.3082, 0.6061, 0.8282], ["Sc", 0.8908, 0.5438, 0.9327], ["O", 0.3542, 0.1788, 0.9619], ["O", 0.1091, 0.6309, 0.7059], ["O", 0.3891, 0.4133, 0.7644], ["Sc", 0.5526, 0.9657, 0.7147], ["O", 0.707, 0.1638, 0.8164], ["B", 0.2824, 0.4822, 0.8401], ["O", 0.3004, 0.5642, 0.6905], ["O", 0.4781, 0.2011, 0.9213], ["O", 0.4225, 0.9262, 0.8615], ["Sc", 0.8504, 0.2256, 0.7558], ["O", 0.386, 0.6899, 0.6375], ["B", 0.5202, 0.7422, 0.6486], ["O", 0.4816, 0.1565, 0.8643], ["O", 0.2436, 0.5609, 0.7535], ["Sc", 0.1068, 0.4311, 0.7149], ["Sc", 0.2313, 0.6901, 0.6685], ["B", 0.6466, 0.0442, 0.8007], ["O", 0.7132, 0.8504, 0.9605], ["O", 0.35, 0.1853, 0.6385], ["O", 0.1876, 0.8435, 0.8316], ["O", 0.5378, 0.695, 0.6746], ["O", 0.955, 0.3216, 0.9127], ["O", 0.9519, 0.4337, 0.7468], ["B", 0.938, 0.453, 0.8107], ["Sc", 0.3701, 0.3065, 0.7246], ["O", 0.0959, 0.2717, 0.9622], ["Sc", 0.6476, 0.1061, 0.8559], ["O", 0.7954, 0.1491, 0.6357], ["O", 0.7036, 0.938, 0.7328], ["O", 0.9259, 0.4887, 0.8385], ["O", 0.0067, 0.7847, 0.8646], ["B", 0.9504, 0.6999, 0.8876], ["O", 0.2209, 0.8472, 0.6409], ["O", 0.0166, 0.8191, 0.7976], ["O", 0.7844, 0.865, 0.7733], ["O", 0.7521, 0.3244, 0.8712], ["O", 0.6539, 0.4816, 0.9216], ["O", 0.5172, 0.9367, 0.8051], ["O", 0.9897, 0.0497, 0.6859], ["O", 0.1993, 0.7614, 0.7881], ["O", 0.9745, 0.467, 0.9626], ["B", 0.8601, 0.4509, 0.8638], ["O", 0.2403, 0.9761, 0.8732], ["O", 0.9943, 0.9022, 0.7341], ["O", 0.0158, 0.0204, 0.9618], ["O", 0.2545, 0.3713, 0.8239], ["O", 0.7251, 0.0395, 0.7778], ["O", 0.0302, 0.2188, 0.7659], ["O", 0.7314, 0.6116, 0.7044], ["B", 0.137, 0.9617, 0.7321], ["Sc", 0.4167, 0.3486, 0.9322], ["Sc", 0.8987, 0.163, 0.676], ["B", 0.3196, 0.4185, 0.8905], ["B", 0.9008, 0.7115, 0.6567], ["Sc", 0.0402, 0.1226, 0.7308], ["O", 0.3903, 0.8602, 0.6835], ["O", 0.6806, 0.0564, 0.6776], ["B", 0.4195, 0.3165, 0.6512], ["Sc", 0.8396, 0.7292, 0.7769], ["O", 0.4772, 0.1071, 0.7027], ["O", 0.484, 0.6608, 0.7685], ["Sc", 0.1236, 0.4542, 0.934], ["O", 0.8008, 0.6789, 0.6363], ["O", 0.1701, 0.8, 0.9615], ["O", 0.1941, 0.3103, 0.7159], ["O", 0.4069, 0.3645, 0.8885], ["B", 0.6722, 0.5609, 0.8318], ["B", 0.6671, 0.0781, 0.6495], ["O", 0.1211, 0.6349, 0.924], ["B", 0.4346, 0.5976, 0.6919], ["O", 0.9035, 0.6052, 0.6699], ["O", 0.0188, 0.4027, 0.8025], ["Sc", 0.196, 0.7265, 0.7451]]}, "definitions": "The barrier for holes is the channel's valence edge less the insulator's, and that for electrons is the insulator's conduction edge less the channel's. By our own rule, the glass's valence edge passes over one filled level for every 20 anions, which in oxides usually puts it 0.2 to 0.7 eV under the highest, and with nitrogen can put it further. Its conduction edge passes over up to as many empty levels that are spread over fewer than ten atoms.", "run_times": ["r²SCAN and HSE06 on the channel's crystal (4 atoms): 11 s on 16 vCPUs (Intel Xeon).", "melt, quench and vibrations of the glass with PET-MAD, 6 runs (120 atoms): 2,357 to 3,299 s each on 4 vCPUs (AMD EPYC).", "r²SCAN relaxation of the glass in the DFT code, 6 runs (120 atoms): 150 to 556 s each on 16 vCPUs (AMD EPYC).", "levels of the glass in the DFT code, once with HSE06 and twice with dielectric-dependent PBE0, 6 runs (120 atoms): 279 to 596 s each on 16 vCPUs (AMD EPYC, Intel Xeon).", "melt and quench of the insulator on the channel with PET-MAD, 10 runs (302 atoms): 1,391 to 3,081 s each on 16 vCPUs (AMD EPYC, Intel Xeon).", "r²SCAN relaxation of the stack in the DFT code, 10 runs (392 atoms): 294 to 1,045 s each on 16 vCPUs (AMD EPYC, Intel Xeon)."]}